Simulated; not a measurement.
{"formula": "Hf2AsN", "space_group": "R3m", "property": "relaxed structure and formation energy", "method": {"name": "r²SCAN", "program": "dft", "known_error": "On compounds other than oxides and halides in our tests, it missed measured formation enthalpies by 0.06 eV per atom and volumes by 1.6% on average. Its competing phases and elements may have used any of our builds. Put on one zero, their energies agreed within 0.13 meV per atom in nine of ten, but about one magnetic run in fifty ended in another state."}, "notes": ["A learned potential took the relaxation's first steps, and DFT finished it. No distortion of lower symmetry was looked for, except any that an order of spins or orbitals brings, so the crystal may be unstable against one.", "The values with spin–orbit coupling rest on a further run, with no atom moved. All the others leave it out.", "The hull is built from a list of measured and predicted phases of these elements, in the same method. Most of those were relaxed by a learned potential and then loosely by DFT, which in a few left the potential's cell as it was.", "In our tests the cohesive energies of 22 transition metals missed by 0.4 eV per atom on average, and a compound carries its elements' errors in proportion.", "The states at the Fermi level are averaged over about 0.1 eV.", "A label such as Hf1 counts that element's sites, in the structure's order.", "The formation energy is relative to hcp Hf, black As (not its usual form) and N₂ molecules.", "Our list of phases has no other structure of this formula, so none was compared."], "structure": {"cell": {"a": 3.401, "c": 18.299}, "sites": [["Hf", "3a", 0, 0, 0], ["Hf", "3a", 0, 0, 0.2016], ["As", "3a", 0, 0, 0.435], ["N", "3a", 0, 0, 0.6077]], "relaxed_in": "r²SCAN", "before_relaxation": {"source": "a calculated one from the Alexandria database", "space_group": "R3m", "cell": {"a": 3.402, "c": 18.458}, "sites": [["Hf", "3a", 0, 0, 0], ["Hf", "3a", 0, 0, 0.2027], ["As", "3a", 0, 0, 0.4355], ["N", "3a", 0, 0, 0.6066]]}}, "values": {"formation_energy_eV_per_atom": -1.42, "energy_above_hull_meV_per_atom": 114, "cohesive_energy_eV_per_atom": 6.52, "band_gap_eV": 0.0, "states_at_fermi_level_per_eV_per_atom": 0.07, "unenhanced_sommerfeld_coefficient_mJ_per_K2_per_mol_of_atoms": 0.16, "density_g_per_cm3": 12.12, "volume_Å3_per_atom": 15.27, "magnetic_order": "none", "formation_energy_with_spin_orbit_eV_per_atom": -1.418, "band_gap_with_spin_orbit_eV": 0.0, "states_at_fermi_level_with_spin_orbit_per_eV_per_atom": 0.06, "dimensions_of_bonding": 3, "is_polar": true, "nearest_neighbours_Å": {"Hf–N": 2.24, "Hf–As": 2.68}, "neighbours": {"Hf1": "3 N at 2.24 Å, 3 As at 2.71 Å and 10 Hf (3 at 3.11, 6 at 3.40 and 1 at 3.69 Å) [HfN₃As₃ octahedron, angles 78 to 99°]", "Hf2": "3 N at 2.37 Å, 3 As at 2.68 Å and 10 Hf (3 at 3.11, 6 at 3.40 and 1 at 3.69 Å) [HfN₃As₃ trigonal prism]", "As": "6 Hf (3 at 2.68 and 3 at 2.71 Å)", "N": "6 Hf (3 at 2.24 and 3 at 2.37 Å)"}, "lowest_mixture_of_other_formulas": [{"formula": "HfAs", "space_group": "P6_3/mmc", "share_of_atoms": 0.5, "formation_energy_eV_per_atom": -1.151, "structure_is_from": "the Materials Project"}, {"formula": "HfN", "space_group": "P6_3/mmc", "share_of_atoms": 0.5, "formation_energy_eV_per_atom": -1.918, "structure_is_from": "OQMD"}], "energy_above_that_mixture_meV_per_atom": 114}, "notes_on_the_results": {"notes": ["Through its 3 As and 3 N, each Hf shares a face with 1 Hf, edges with 9 Hf, and corners with 9 Hf (Hf–N/As–Hf 137 to 175°).", "The HfN in the mixture lies 39 meV per atom below a measured form, which is in space group Fm-3m (COD 1539063).", "No lower state came from starting with parallel spins.", "Its electrons could fill whole bands, but these overlap the next by at least 0.75 eV."]}, "run_times": {"relaxation_and_ground_state": ["The learned potential PET-MAD, first guess at the structure, which DFT may not use (4 atoms): 13 s on 4 vCPUs (Intel Xeon).", "r²SCAN single point, 4 runs (4 atoms): from 8 s (500 k-points, light settings) to 12 s (500 k-points, spin-polarised, light settings) on 4 vCPUs (AMD EPYC), summing to 40 s.", "r²SCAN relaxation (4 atoms, 722 k-points, 6 steps): 20 s on 4 vCPUs (AMD EPYC).", "r²SCAN relaxation (4 atoms, 4,000 k-points, 5 steps): 17 s on 16 vCPUs (AMD EPYC).", "r²SCAN single point with band energies (4 atoms, 864 k-points, bands at 396 k-points): 16 s on 4 vCPUs (AMD EPYC).", "r²SCAN single point with density of states (4 atoms, 2,916 k-points): 28 s on 4 vCPUs (AMD EPYC).", "r²SCAN+SOC single point with density of states (4 atoms, 2,916 k-points): 26 s on 16 vCPUs (AMD EPYC).", "Together these used 19 vCPU-minutes."]}}